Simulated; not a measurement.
{"formula": "CoAs3", "space_group": "Im-3", "property": "the optical frequencies, with the atoms that move in each", "method": {"name": "lattice dynamics at Γ, starting from the crystal as relaxed in OFR2", "program": "VASP 6.6.1", "run_in": "OFR2", "as_run": ["VASP calculated the vibrations at Γ from displacements in OFR2, for the relaxed crystal."], "in_general": "The harmonic frequencies at the zone centre of the primitive cell are calculated in the ground state's own method and magnetic order, for a metal or an insulator. They leave out the longitudinal shift, anharmonicity and the rest of the zone, so they can't show that a crystal is stable. Against 15 or more crystals' measurements, r²SCAN's and HSE06's highest frequency was typically 2 or 3% off, more if soft. Our DFT code gives the force constants, or VASP the forces on displaced atoms, from which our own scripts take them. The scripts impose the crystal's symmetry and the acoustic sum rule, and find the modes."}, "notes": ["VASP calculated the vibrations at Γ from displacements in OFR2, for the relaxed crystal."], "structure": {"cell": {"a": 8.165}, "sites": [["Co", "8c", 0.25, 0.25, 0.25], ["As", "24g", 0, 0.1512, 0.3412]], "relaxed_in": "OFR2", "starting_structure": "a measured one from the Crystallography Open Database"}, "values": {"lowest_optical_vibration_at_Γ_in_cm⁻¹": 122, "highest_vibration_at_Γ_without_the_longitudinal_shift_in_cm⁻¹": 324}, "notes_on_the_results": {"notes": ["Optical vibrations at Γ in cm⁻¹, each with the element that has the largest share of its kinetic energy: 122 (×3, 98% As), 128 (×3, 100% As), 163 (65% As), 167 (×3, 85% As), 172 (×3, 100% As), 186 (×2, 64% As), 196 (×2, 100% As), 208 (×3, 91% As), 219 (100% As), 219 (×3, 100% As), 245 (×3, 65% As), 256 (×3, 100% As), 260 (100% As), 270 (×2, 100% As), 293 (×3, 78% Co), 301 (65% Co), 308 (×3, 64% Co), 316 (×2, 64% Co), 324 (×3, 75% Co). In a polar crystal these are the transverse frequencies.", "Each element's frequency in cm⁻¹, if one of its atoms moved in every primitive cell, all in step, with the other atoms held, as a root mean square over sites and directions: Co 278 and As 209. The root mean square of all the frequencies at Γ, with the three acoustic ones as zero, is 228 cm⁻¹."]}, "run_times": {"this_calculation": ["VASP, OFR2 forces in one displaced cell for Γ phonons, 6 runs (16 atoms, 6×6×6 k-mesh): 15 to 25 min each on 16 vCPUs, summing to 1.9 h."]}}